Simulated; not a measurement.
{"material": "amorphous Nd₂Ti₂O₇ on monolayer WSe₂", "family": "amorphous insulators on monolayer channels", "design": {"channel": "WSe2", "host": "Ti", "guest": "Nd", "share": 0.5, "nitrogen": 0}, "what": "one cell of amorphous Nd₂Ti₂O₇", "formula": "Nd18Ti18O63", "method": "Quenched from the melt with the learned potential PET-MAD, which also gave the vibrations, and relaxed with its cell in r²SCAN (our DFT code). The gap with vibrations is from one snapshot, so its difference from the gap at rest is noisy. A gap is at Γ. It passes over one filled level for every 20 anions, and up to as many empty ones that are spread over fewer than ten atoms. The optical permittivity is from r²SCAN in VASP.", "check_against_measurements": {"summary": "This method failed its check, against 20 barriers for holes by photoemission on MoS₂ and WS₂ of one or more layers. A change of insulator was 1.31 eV off (root mean square), where 0.5 was allowed and predicting no change gives 1.28. The values were 1.0 eV off, and the worst, one each of TiO₂ and ZnO, 2.5 eV. Three changes of channel on silica were 0.95 eV off, against 0.57. Six conduction edges by internal photoemission were from 0.4 eV too low to 1.4 eV too high. These figures are from before hydrogen was tethered to the anions in the melt. The channel's gap, which the barrier for electrons subtracts, is unchecked, as are the density, the permittivity and the bonds.", "properties": {}}, "known_limit": "Where our DFT code holds a lanthanide's 4f shell in the core, it uses pslibrary's PAW files with an added f projector. That projector was set by agreement with VASP, so a repeat in VASP isn't wholly independent.", "caveats": ["The learned potential treated Nd as La. DFT has Nd with its 4f shell in the core, so the edges leave out any 4f levels.", "By our own rule, a cell is partly crystallised if its cations' strongest Bragg peak is over half a perfect crystal's. Glassy ones have 0.15 to 0.4 of it, and some lie between.", "The hybrid's gaps of these glasses can miss those of real films by about 2 eV either way. Silica's is 9.9 eV against a measured 8.9 (Afanas'ev and Stesmans, 2000)."], "quench_ps": 14.1, "partly_crystallised": false, "density_g_cm3": 5.351, "optical_permittivity_zz": 4.338, "gap_ev": {"r2scan": 3.698, "hse06": 4.909, "dielectric_dependent_pbe0": 5.486, "dielectric_dependent_pbe0_with_vibrations": 5.335}, "cations": {"Nd": {"anions_around": 7.222, "median_bond_angstrom": 2.473}, "Ti": {"anions_around": 5.222, "median_bond_angstrom": 1.915}}, "largest_force_left_ev_angstrom": 0.038, "structure_from_learned_potential": {"lattice_angstrom": [[11.268, 0.0, 0.0], [0.0, 11.268, 0.0], [0.0, 0.0, 11.268]], "sites_fractional": [["O", 0.2095, 0.8696, 0.3359], ["Nd", 0.3978, 0.9905, 0.0193], ["Nd", 0.1434, 0.2914, 0.5591], ["Nd", 0.6769, 0.0977, 0.8672], ["O", 0.5833, 0.0783, 0.0725], ["O", 0.7559, 0.18, 0.6785], ["O", 0.334, 0.4574, 0.0649], ["Nd", 0.8895, 0.6892, 0.3675], ["Nd", 0.9241, 0.8355, 0.6833], ["Ti", 0.2385, 0.9889, 0.5845], ["O", 0.1248, 0.9249, 0.7008], ["O", 0.0498, 0.3272, 0.3484], ["Nd", 0.1264, 0.0818, 0.8732], ["Ti", 0.676, 0.9761, 0.1449], ["O", 0.0107, 0.2156, 0.7389], ["O", 0.4813, 0.3496, 0.2667], ["O", 0.542, 0.9202, 0.8175], ["O", 0.7274, 0.6864, 0.2332], ["Ti", 0.3941, 0.2101, 0.7429], ["O", 0.6355, 0.0341, 0.4805], ["Ti", 0.3567, 0.5083, 0.6894], ["Nd", 0.6459, 0.452, 0.8786], ["O", 0.9151, 0.7758, 0.0821], ["O", 0.6411, 0.7384, 0.6845], ["O", 0.5478, 0.2732, 0.794], ["Ti", 0.8606, 0.878, 0.9661], ["O", 0.1302, 0.0614, 0.476], ["Ti", 0.895, 0.3434, 0.3943], ["O", 0.815, 0.4946, 0.393], ["Nd", 0.8877, 0.2507, 0.0742], ["O", 0.5065, 0.5098, 0.7322], ["O", 0.5647, 0.8801, 0.2367], ["Ti", 0.5798, 0.7236, 0.3169], ["O", 0.7578, 0.0474, 0.2666], ["O", 0.3881, 0.5463, 0.535], ["O", 0.4929, 0.1537, 0.6233], ["O", 0.775, 0.933, 0.8054], ["Nd", 0.657, 0.5588, 0.5599], ["O", 0.308, 0.3502, 0.7159], ["O", 0.3037, 0.5285, 0.317], ["O", 0.3065, 0.8241, 0.6261], ["O", 0.9716, 0.4401, 0.0838], ["Ti", 0.0486, 0.9377, 0.4083], ["O", 0.5835, 0.3412, 0.498], ["O", 0.3259, 0.3107, 0.4419], ["O", 0.431, 0.7716, 0.3963], ["Nd", 0.1763, 0.1344, 0.209], ["O", 0.947, 0.3843, 0.5745], ["O", 0.0173, 0.9738, 0.2588], ["Nd", 0.5234, 0.8812, 0.5791], ["O", 0.0517, 0.7932, 0.4883], ["O", 0.5314, 0.6395, 0.1448], ["Ti", 0.6658, 0.6853, 0.0702], ["O", 0.8053, 0.2843, 0.8829], ["O", 0.0022, 0.9143, 0.9033], ["O", 0.812, 0.0305, 0.0298], ["O", 0.3754, 0.0415, 0.2504], ["O", 0.3405, 0.2078, 0.0987], ["O", 0.8498, 0.1986, 0.4581], ["Nd", 0.2258, 0.677, 0.4485], ["O", 0.3418, 0.8138, 0.1457], ["O", 0.0612, 0.6862, 0.748], ["O", 0.8182, 0.733, 0.8674], ["O", 0.7229, 0.4037, 0.6854], ["O", 0.5551, 0.557, 0.3704], ["Ti", 0.2109, 0.7775, 0.7587], ["Ti", 0.429, 0.3364, 0.1078], ["Ti", 0.652, 0.7987, 0.8311], ["Ti", 0.6275, 0.2709, 0.6388], ["O", 0.8822, 0.6367, 0.5849], ["Nd", 0.9584, 0.5951, 0.9541], ["Ti", 0.3672, 0.8863, 0.2902], ["O", 0.6823, 0.8486, 0.0251], ["Nd", 0.1159, 0.8208, 0.1282], ["O", 0.2673, 0.8335, 0.8937], ["Nd", 0.6735, 0.4541, 0.2284], ["O", 0.3516, 0.1227, 0.8678], ["Nd", 0.4764, 0.163, 0.4035], ["O", 0.1454, 0.5149, 0.5862], ["O", 0.7473, 0.5482, 0.0392], ["Nd", 0.1408, 0.4764, 0.1843], ["O", 0.1983, 0.0006, 0.0611], ["O", 0.0747, 0.1998, 0.0474], ["O", 0.2557, 0.1259, 0.6638], ["O", 0.9437, 0.4629, 0.7858], ["O", 0.8118, 0.308, 0.2566], ["O", 0.8877, 0.9419, 0.4762], ["Ti", 0.8784, 0.3042, 0.7308], ["O", 0.6674, 0.7532, 0.4472], ["O", 0.5765, 0.6724, 0.9194], ["O", 0.5774, 0.3523, 0.0445], ["Ti", 0.411, 0.4479, 0.3951], ["Ti", 0.7833, 0.0571, 0.4245], ["Nd", 0.3633, 0.6514, 0.9961], ["O", 0.0734, 0.6428, 0.2909], ["O", 0.295, 0.6269, 0.7822], ["O", 0.1524, 0.6343, 0.0415], ["O", 0.3705, 0.9949, 0.4846], ["Ti", 0.9962, 0.5398, 0.6502]]}, "structure_after_r2scan": {"lattice_angstrom": [[11.083, -0.203, 0.15], [-0.203, 11.081, -0.025], [0.15, -0.025, 11.291]], "sites_fractional": [["O", 0.2124, 0.8649, 0.335], ["Nd", 0.3903, 0.9979, 0.0157], ["Nd", 0.1423, 0.2908, 0.5618], ["Nd", 0.6764, 0.097, 0.8668], ["O", 0.5819, 0.0802, 0.0687], ["O", 0.7611, 0.1795, 0.6788], ["O", 0.33, 0.4613, 0.0725], ["Nd", 0.8866, 0.691, 0.3815], ["Nd", 0.929, 0.836, 0.6857], ["Ti", 0.2416, 0.9892, 0.5833], ["O", 0.1329, 0.9229, 0.7013], ["O", 0.0537, 0.3309, 0.343], ["Nd", 0.1237, 0.0931, 0.8771], ["Ti", 0.6757, 0.9803, 0.1399], ["O", 0.0174, 0.2205, 0.7408], ["O", 0.4827, 0.3472, 0.2697], ["O", 0.5322, 0.9207, 0.848], ["O", 0.7337, 0.6851, 0.2317], ["Ti", 0.3906, 0.2133, 0.7423], ["O", 0.6383, 0.0363, 0.4752], ["Ti", 0.3579, 0.5102, 0.6909], ["Nd", 0.6472, 0.4506, 0.8771], ["O", 0.9286, 0.7843, 0.0665], ["O", 0.6186, 0.7381, 0.6842], ["O", 0.5486, 0.2678, 0.7983], ["Ti", 0.8603, 0.8793, 0.9582], ["O", 0.1327, 0.0623, 0.4758], ["Ti", 0.8961, 0.341, 0.3931], ["O", 0.8158, 0.4938, 0.3963], ["Nd", 0.8818, 0.2514, 0.0739], ["O", 0.5097, 0.5019, 0.7299], ["O", 0.5652, 0.8825, 0.241], ["Ti", 0.5824, 0.7177, 0.3151], ["O", 0.765, 0.0497, 0.2584], ["O", 0.3938, 0.5505, 0.5359], ["O", 0.4921, 0.1545, 0.6224], ["O", 0.7628, 0.9305, 0.7913], ["Nd", 0.6525, 0.5553, 0.5614], ["O", 0.3005, 0.3516, 0.7178], ["O", 0.2931, 0.5193, 0.3233], ["O", 0.3127, 0.8198, 0.6239], ["O", 0.9618, 0.444, 0.086], ["Ti", 0.0552, 0.9317, 0.4097], ["O", 0.5956, 0.3384, 0.4982], ["O", 0.3286, 0.3055, 0.4512], ["O", 0.4301, 0.7674, 0.3931], ["Nd", 0.1697, 0.1336, 0.2065], ["O", 0.9471, 0.3825, 0.5772], ["O", 0.0196, 0.9695, 0.2624], ["Nd", 0.524, 0.8722, 0.5606], ["O", 0.0573, 0.7896, 0.4986], ["O", 0.5287, 0.6378, 0.1507], ["Ti", 0.6645, 0.6813, 0.0678], ["O", 0.8023, 0.2843, 0.8877], ["O", 0.9884, 0.9337, 0.8741], ["O", 0.8108, 0.0369, 0.0203], ["O", 0.3755, 0.0477, 0.2505], ["O", 0.3388, 0.2076, 0.095], ["O", 0.8665, 0.1871, 0.4551], ["Nd", 0.2286, 0.6763, 0.4493], ["O", 0.3453, 0.8181, 0.1386], ["O", 0.0608, 0.6862, 0.7539], ["O", 0.8156, 0.7338, 0.8641], ["O", 0.7266, 0.4067, 0.6878], ["O", 0.5585, 0.5525, 0.3699], ["Ti", 0.2156, 0.7775, 0.7618], ["Ti", 0.4276, 0.3409, 0.1121], ["Ti", 0.642, 0.8014, 0.8281], ["Ti", 0.6319, 0.2684, 0.6398], ["O", 0.876, 0.637, 0.5908], ["Nd", 0.9596, 0.5984, 0.9545], ["Ti", 0.3761, 0.8896, 0.2849], ["O", 0.6846, 0.8467, 0.0281], ["Nd", 0.1213, 0.816, 0.1398], ["O", 0.2683, 0.8351, 0.8972], ["Nd", 0.6804, 0.4555, 0.2281], ["O", 0.3393, 0.1227, 0.8646], ["Nd", 0.4805, 0.1659, 0.4071], ["O", 0.1476, 0.519, 0.5867], ["O", 0.7499, 0.5467, 0.0363], ["Nd", 0.1332, 0.4813, 0.1826], ["O", 0.1865, 0.9998, 0.0598], ["O", 0.0714, 0.2066, 0.0513], ["O", 0.2543, 0.1311, 0.6588], ["O", 0.9434, 0.4657, 0.7896], ["O", 0.8079, 0.3035, 0.2602], ["O", 0.8852, 0.9248, 0.472], ["Ti", 0.881, 0.304, 0.733], ["O", 0.668, 0.7518, 0.4478], ["O", 0.5745, 0.662, 0.9216], ["O", 0.5783, 0.357, 0.0475], ["Ti", 0.4068, 0.4468, 0.3961], ["Ti", 0.7902, 0.0474, 0.4165], ["Nd", 0.362, 0.6544, 0.9965], ["O", 0.0701, 0.6479, 0.292], ["O", 0.3, 0.6263, 0.7902], ["O", 0.1506, 0.6346, 0.0409], ["O", 0.3751, 0.9934, 0.479], ["Ti", 0.9948, 0.5423, 0.6521]]}, "run_times": ["r²SCAN and HSE06 on the channel in our DFT code, 2 runs (3 to 12 atoms): 24 to 45 s each on 16 vCPUs (AMD EPYC, Intel Xeon).", "melt, quench and vibrations of the glass with PET-MAD, 6 runs (99 atoms): 1,005 to 1,833 s each on 4 vCPUs (AMD EPYC, Intel Xeon).", "r²SCAN relaxation of the glass in our DFT code, 6 runs (99 atoms): 163 to 929 s each on 16 vCPUs (AMD EPYC, Intel Xeon).", "levels of the glass in our DFT code, once with HSE06 and twice with dielectric-dependent PBE0, 6 runs (99 atoms): 254 to 757 s each on 16 vCPUs (AMD EPYC, Intel Xeon).", "melt and quench of the film with PET-MAD, 16 runs (133 atoms): 672 to 4,160 s each on 4 vCPUs (AMD EPYC, Intel Xeon).", "relaxation of the sheet on the film with PET-MAD and D3, 16 runs (169 atoms): 341 to 634 s each on 4 vCPUs (AMD EPYC, Intel Xeon).", "r²SCAN+rVV10 relaxation of the stack in our DFT code, 16 runs (169 atoms): 128 to 305 s each on 16 vCPUs (AMD EPYC, Intel Xeon)."]}